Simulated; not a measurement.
{"formula": "Ba4(CN2)N2", "space_group": "Pnma", "property": "electric field gradients and quadrupole couplings", "method": {"name": "r²SCAN", "program": "dft", "known_error": "In our tests on 74 crystals, 83 quadrupole couplings of various elements lay typically 10% from the measured ones, and within 25% four times in five, though small ones can be far off."}, "notes": ["The gradients are for atoms at rest. Vzz is the tensor's principal value of largest size. A coupling is the size of eQVzz/h, for the isotope's tabulated quadrupole moment Q (Stone, IAEA, INDC(NDS)-0833, 2021). A site's number counts its element's sites in the structure's order.", "The remaining notes are on the crystal's structure and ground state.", "The gap in r²SCAN is typically 20 to 30% too narrow, by our tests."], "caution": "Some of these results are doubtful; see the notes after them.", "values": {"sites": {"Ba1": {"Vzz_1e21_V_per_m2": -14.2, "asymmetry": 0.23, "isotope": "137Ba", "quadrupole_coupling_size_MHz": 80.9, "highest_NQR_line_MHz": 40.8}, "Ba2": {"Vzz_1e21_V_per_m2": 3.2, "asymmetry": 0.89, "isotope": "137Ba", "quadrupole_coupling_size_MHz": 18.2, "highest_NQR_line_MHz": 10.2}, "Ba3": {"Vzz_1e21_V_per_m2": 4.11, "asymmetry": 0.68, "isotope": "137Ba", "quadrupole_coupling_size_MHz": 23.5, "highest_NQR_line_MHz": 12.6}, "Ba4": {"Vzz_1e21_V_per_m2": 14.1, "asymmetry": 0.52, "isotope": "137Ba", "quadrupole_coupling_size_MHz": 80.6, "highest_NQR_line_MHz": 42.1}, "C": {"Vzz_1e21_V_per_m2": -3.74, "asymmetry": 0.01}, "N1": {"Vzz_1e21_V_per_m2": 2.01, "asymmetry": 0.6, "Vzz_axis": "at 27° to its shortest bond (to Ba)", "isotope": "14N", "quadrupole_coupling_size_MHz": 0.995, "highest_NQR_line_MHz": 0.897}, "N2": {"Vzz_1e21_V_per_m2": 0.62, "asymmetry": 0.46, "Vzz_axis": "towards a neighbouring Ba", "isotope": "14N", "quadrupole_coupling_size_MHz": 0.307, "highest_NQR_line_MHz": 0.266}, "N3": {"Vzz_1e21_V_per_m2": -0.86, "asymmetry": 0.42, "Vzz_axis": "along b", "isotope": "14N", "quadrupole_coupling_size_MHz": 0.425, "highest_NQR_line_MHz": 0.363}, "N4": {"Vzz_1e21_V_per_m2": -0.95, "asymmetry": 0.71, "Vzz_axis": "along b", "isotope": "14N", "quadrupole_coupling_size_MHz": 0.468, "highest_NQR_line_MHz": 0.434}}}, "structure": {"cell": {"a": 13.131, "b": 3.999, "c": 15.083}, "sites": [["Ba", "4c", 0.0672, 0.25, 0.197], ["Ba", "4c", 0.1901, 0.25, 0.7568], ["Ba", "4c", 0.3631, 0.25, 0.4679], ["Ba", "4c", 0.4017, 0.25, 0.9187], ["C", "4c", 0.3424, 0.25, 0.1069], ["N", "4c", 0.0408, 0.25, 0.8661], ["N", "4c", 0.2042, 0.25, 0.3497], ["N", "4c", 0.2517, 0.25, 0.0857], ["N", "4c", 0.4333, 0.25, 0.1282]], "relaxed_in": "r²SCAN", "starting_structure": "a calculated one from the Materials Project"}, "ground_state": {"method": "r²SCAN", "program": "dft", "energy_above_hull_meV_per_atom": 0, "magnetic_order": "none"}, "notes_on_the_results": {"notes": ["By Löwdin's projections, N1's p orbital along the axis of Vzz holds 1.34 electrons, and the two across it 1.40 each on average; N3's p orbital along the axis of Vzz holds 1.39 electrons, and the two across it 1.34 each on average; N4's p orbital along the axis of Vzz holds 1.39 electrons, and the two across it 1.34 each on average. These counts move charge from anions to cations, so they compare only between sites with like neighbours, and to about 0.03 electron. In our tests an imbalance of under 0.2 electron followed the gradient poorly.", "Where the asymmetry is near 1, Vzz's sign and axis say little.", "The remaining notes are on the crystal's structure and ground state.", "The crystal's relaxation moved far from the starting structure."]}, "run_times": {"this_property": ["r²SCAN single point with electric field gradients (36 atoms, 60 k-points): 19 s on 16 vCPUs (AMD EPYC).", "r²SCAN single point (36 atoms, 60 k-points): 26 s on 16 vCPUs (AMD EPYC).", "Together these used 12 vCPU-minutes."]}}